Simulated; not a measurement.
{"formula": "CuGa3As2Te2", "space_group": "P-4m2", "property": "point defect", "of": {"defect": "Mg on Cu's site"}, "method": {"name": "r²SCAN+rVV10 supercell at one k-point, searched from several starting structures in PBEsol, corrected for its size, and set against HSE06's band edges", "program": "VASP 6.6.1, with our DFT code for the band edges and the permittivity, and pydefect 0.10.1 for the correction", "known_error": "Twenty donors' levels were 0.15 eV from measured ones on average, but the seven deeper than 0.1 eV were 0.4 off and the worst 1.4; formation energies were 0.5 eV off for Schottky and Frenkel pairs, nearly all in halides, and a like calculation of neutral oxygen vacancies was 0.8 eV off."}, "notes": ["Only the nearest neighbours are listed, so longer bonds may be left out.", "The remaining notes are on the crystal's structure and ground state.", "r²SCAN+rVV10 puts Cu's and Ag's filled d levels too high, so such a compound's gap is typically 0.6 to 1.1 eV too narrow, and can close.", "With spin–orbit coupling a gap in r²SCAN+rVV10 is usually too narrow, so it needn't be nearer the real one than the gap without."], "caution": "Some of these results are doubtful; see the notes after them.", "values": {"host_band_gap_eV": 0.93, "stable_charges": [1, 0], "transition_levels": [{"charges": "+1/0", "above_valence_band_eV": 0.92, "below_conduction_band_eV": 0.01, "kind": "shallow donor"}], "formation_energy_with_fermi_level_at_valence_band_top_eV": {"+1": 0.29, "0": 1.21}, "formation_energy_with_fermi_level_in_mid_gap_eV": 0.76, "growth_for_these_energies": {"favours_the_defect": "most", "chemical_potentials_from_elements_at_0_K_eV": {"Mg": -1.63, "Cu": -0.02}, "in_equilibrium_with": ["the phases into which the crystal would decompose, in its place", "solid CuGaTe₂ from the Materials Project", "solid GaTe from the Materials Project", "solid MgTe from the Materials Project"]}}, "structure": {"cell": {"a": 4.098, "c": 11.733}, "sites": [["Cu", "1a", 0, 0, 0], ["Ga", "1d", 0, 0, 0.5], ["Ga", "2f", 0.5, 0.5, 0.2653], ["As", "2g", 0, 0.5, 0.3822], ["Te", "2g", 0, 0.5, 0.8742]], "relaxed_in": "r²SCAN+rVV10", "starting_structure": "a calculated one, made by putting other elements into a structure from the Materials Project or the Crystallography Open Database and relaxing it with the learned potential PET-OMat"}, "ground_state": {"method": "r²SCAN+rVV10", "program": "our DFT code", "energy_above_hull_meV_per_atom": 16, "magnetic_order": "none"}, "notes_on_the_results": {"notes": ["Charges from +1 to −1 were calculated, in a supercell of 64 atoms whose images lie 11.6 Å apart. There, at one mean-value k-point, away from Γ, VASP relaxed ten defect structures with PBEsol, and then, with r²SCAN+rVV10, the best at each charge that the defect held. A relaxation stops, often at its first step in the second functional, once it is predicted to gain under 4 meV more in the first or 8 meV in the second, and that gain is counted. One that runs out of steps may have up to 50 meV left. The size correction (after Kumagai and Oba) uses a static permittivity of 12.3 to 12.5 by axis, from our DFT code's perturbation theory with r²SCAN. That functional gives this crystal a direct gap of only 0.42 eV, so the permittivity is a rough one, from a coarse k-mesh that avoids the points of high symmetry.", "Aligned by the mean electrostatic potential, HSE06's valence-band top lies 0.34 eV below r²SCAN+rVV10's, and its conduction-band bottom 0.20 eV above r²SCAN+rVV10's, whose gap is 0.40 eV with the supercell's settings. These values leave out spin–orbit coupling, which narrows the ground state's gap by 0.12 eV. Unless it is said below, a deep level stays put while those edges move, so its depth changes by that edge's shift.", "The level (+1/0) is shallow: no deeper state of its electron was found by a search that began in PBEsol, and a hydrogen-like model with a calculated band mass of 0.082 free-electron masses binds it by under 0.01 eV.", "At a charge of +1, it has 4 Te at 2.69 Å, where Cu had 4 Te at 2.53 Å.", "These energies put the crystal 16 meV per atom above its competing phases of other formulas, which is within the functional's error, so it is taken as level with them, which narrows the chemical potentials' range or fixes them.", "At a charge of −1 the extra electrons spread widely from each of the search's usual starting structures that settled in PBEsol, whose conduction band lies too low. So four distorted starting structures were relaxed again at a k-point where that band lies 0.78 eV higher. None gave a settled structure with those electrons localised in the gap. A DX centre isn't ruled out."]}, "run_times": {"this_property": ["Our DFT code, r²SCAN single point, 2 runs (8 atoms): 11 s (50 k-points) and 14 s (196 k-points) on 4 vCPUs (AMD EPYC).", "Our DFT code, r²SCAN single point with band energies, 3 runs (8 atoms): from 11 s (147 k-points, bands at 4 k-points) to 30 s (128 k-points, bands at 85 k-points) on 4 vCPUs (AMD EPYC), summing to 54 s.", "Our DFT code, HSE06 single point with band energies (8 atoms, 147 k-points, bands at 3 k-points): 2.0 min on 16 vCPUs (AMD EPYC).", "Our DFT code, HSE06 single point (8 atoms, 147 k-points): 60 s on 16 vCPUs (AMD EPYC).", "Our DFT code, r²SCAN DFPT permittivity and Born charges with their ground state (8 atoms, 50 k-points): 6.3 min on 4 vCPUs (AMD EPYC).", "Our DFT code, r²SCAN DFPT Γ-point phonons with their ground state (8 atoms, 50 k-points): 22 min on 4 vCPUs (AMD EPYC).", "pydefect, finite-size charge corrections, 9 runs: 2 to 4 s each on 4 vCPUs (AMD EPYC), summing to 30 s.", "Its runs, timed or not, include those on the perfect crystal, and any on an element, but not those behind its hull of competing phases."]}}